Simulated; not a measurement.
{"material": "amorphous SiO₂/largely crystalline HfO₂ with an oxide layer of 50% Dy and 50% Lu", "family": "dipole layers between amorphous silica and largely crystalline hafnia", "design": {"dopant": "Lu", "codopant": "Dy", "share": 50}, "added_cations_1e14_per_cm2": {"Dy": 3.63, "Lu": 3.63}, "method": "Learned potentials made this structure. NEP89 quenched the two films, and PET-MAD relaxed them, and then, with every mass set to 25 u, melted the middle of the stack at 5000 K, held it at 3200 K for 4.5 ps, cooled it to 1400 K in 9 ps and then to 100 K, and relaxed it. r²SCAN in our DFT code at 500 eV (PAW, Γ point, dipole correction) then relaxed it for up to 12 steps, towards 0.12 eV/Å. Atoms tagged 0 stayed where the potentials put them, and those tagged 2 moved as one body. The undoped stacks' and crystalline oxides' values were calculated beforehand in our DFT code, with the same PAW files. A threshold shift is the vacuum step of a blank, which is the same stack with a layer of HfO₂, less this stack's. The learned potential is poor for open 4f shells, so it melted Y in place of Dy, and only the DFT relaxation tells the two apart. There Dy is trivalent, with its 4f electrons held in the core, so their levels are left out of the gap.", "check_against_measurements": "This method missed its check: for six elements, differences between mean shifts were 0.32 V off, where 0.25 was allowed and predicting no change gives 0.44. That supports a large change's direction, and not its size. The other quantities are unchecked. Measured with Dy alone, in other stacks: about −0.25 V from a 1 nm cap, of which an unknown share reached the interface (Van Elshocht et al., Journal of Vacuum Science and Technology B 27, 209, 2009). No measured shift was compared for Lu.", "limits": "There is no silicon channel, gate metal or fixed charge, and the layer was put at the interface by hand. The potentials have no explicit long-range electrostatics. PET-MAD's energies favour large dipoles more than r²SCAN's do, so it probably exaggerates differences between layers. The slab's free faces can set its gap. The melt's height is fixed by an assumed volume for each oxide, which the added thickness mostly repeats.", "note": "This is one small glass. Its step scatters from glass to glass by 0.6 to 1.2 V, depending on the layer, so only the mean of many is a prediction. A state's shares are as our DFT code divides it among the atoms, and another division would give other shares.", "caution": "Some of these results are doubtful; see the notes after them.", "zero_of_the_shifts": "The blank only adds HfO₂ to HfO₂, which should shift nothing, yet its vacuum step lies 0.26 ± 0.05 V from that of the stack with no layer, for an unknown cause. So the zero of these shifts is unsure by about that much, and those from the blank were mostly more negative than the measured ones.", "threshold_shift_of_all_cells_V": {"mean": -0.386, "standard_error": 0.072, "cells": 128, "mean_from_the_stack_with_no_layer": -0.121}, "r2SCAN": {"vacuum_step_hafnia_less_silica_eV": -0.537, "slab_gap_eV": 3.582, "highest_filled_state_shares": {"O": 0.95, "Si": 0.0, "Hf": 0.05, "Lu": 0.0, "Dy": 0.0}, "lowest_empty_state_shares": {"O": 0.46, "Si": 0.0, "Hf": 0.51, "Lu": 0.01, "Dy": 0.02}, "threshold_shift_V": -0.814, "largest_force_left_eV_per_angstrom": 0.064, "dopants": {"Dy": {"effective_coordination_number": 4.91, "oxygen_bond_angstrom": 2.257, "share_of_its_oxygens_on_Si": 0.3, "share_of_its_oxygens_on_Hf": 0.7}, "Lu": {"effective_coordination_number": 5.38, "oxygen_bond_angstrom": 2.218, "share_of_its_oxygens_on_Si": 0.6, "share_of_its_oxygens_on_Hf": 0.6}}, "Si_O_Si_bridges": 41, "oxygens_on_one_Si": 14, "O_O_bonds": 0}, "structure_from_the_learned_potentials": {"cell_angstrom": [10.5, 10.5, 29.0], "elements": "O O O O Si O O Si O Si O Si O O O O O Si Si O O Si Si Si O Si O O O Si O O O Si Si O O O Si O Si O O Si O Si O O Si O O O O O Si O O O O O O Si O Si Si O O O Si O O Si O O Hf O O O O O Hf O Hf Hf O O O Hf Hf O Hf Hf O O Hf Hf O O O O O O O O O Hf O O Hf Hf O O O O O O O Hf O O O Hf Hf Hf O Hf Hf O O O Hf O O O Hf O O O Hf O Hf O Hf O O O Lu O Dy O Dy O Dy Lu Lu Lu O O O O O O Dy O", "tags": "11101010110011101010101001111111010100000111000000000001100111001111000111221212221211212222211111112212122121221211212111211122221221122111212211111111111111111111", "positions_angstrom": [[2.756, 6.066, 11.781], [7.534, 8.25, 9.741], [10.284, 2.687, 12.198], [5.884, 2.443, 5.642], [10.396, 1.336, 13.251], [0.564, 1.267, 5.557], [3.636, 10.163, 11.602], [8.22, 1.629, 8.442], [8.828, 6.076, 9.538], [3.797, 5.511, 10.688], [4.979, 0.571, 7.407], [3.121, 4.092, 7.824], [7.279, 6.912, 12.114], [0.377, 9.164, 9.893], [2.284, 8.83, 14.663], [8.508, 2.124, 5.402], [9.067, 8.575, 11.756], [9.2, 8.319, 6.019], [1.308, 8.063, 9.134], [8.0, 7.351, 5.413], [5.531, 0.872, 9.99], [5.835, 0.018, 8.66], [7.454, 8.345, 11.36], [1.862, 1.843, 8.919], [3.276, 1.653, 5.773], [4.29, 7.854, 9.166], [8.594, 2.074, 9.983], [3.281, 4.896, 9.261], [0.828, 6.571, 9.561], [0.995, 7.954, 15.092], [0.615, 1.629, 9.885], [0.967, 8.268, 12.332], [7.012, 6.582, 7.69], [10.201, 5.63, 10.262], [3.934, 6.487, 6.311], [2.818, 8.29, 9.73], [9.583, 1.3, 7.638], [5.411, 6.386, 5.617], [4.66, 1.943, 6.591], [0.157, 7.94, 5.37], [6.974, 6.236, 6.089], [8.941, 1.339, 14.018], [3.132, 1.787, 9.956], [10.043, 2.607, 10.547], [1.915, 0.639, 7.827], [9.534, 1.0, 6.035], [1.792, 3.168, 7.956], [2.84, 7.321, 5.452], [8.152, 7.243, 8.65], [7.395, 0.229, 8.254], [2.162, 9.77, 5.566], [4.149, 7.168, 7.753], [7.429, 4.682, 5.77], [3.195, 5.057, 6.536], [1.643, 8.293, 5.949], [4.787, 1.923, 12.197], [4.775, 6.82, 10.327], [9.048, 9.944, 5.768], [7.467, 2.858, 7.684], [10.187, 5.652, 11.892], [4.787, 4.462, 11.471], [4.202, 0.992, 10.935], [4.41, 3.12, 7.681], [1.981, 0.748, 6.182], [4.2, 3.393, 12.596], [10.409, 0.21, 12.085], [5.301, 9.047, 8.947], [2.631, 3.36, 12.766], [7.337, 3.072, 6.076], [9.196, 7.953, 7.622], [1.437, 8.235, 7.546], [0.044, 9.238, 11.484], [6.676, 1.784, 15.139], [3.934, 7.864, 17.37], [2.135, 0.526, 23.202], [0.382, 6.925, 23.627], [5.341, 3.544, 17.468], [2.138, 9.773, 21.618], [3.778, 2.164, 16.098], [5.636, 9.78, 21.615], [9.134, 0.528, 23.2], [5.635, 7.253, 21.816], [9.23, 9.435, 19.46], [5.635, 0.53, 23.199], [6.648, 5.633, 18.675], [7.423, 4.256, 15.421], [5.635, 2.003, 21.809], [9.096, 2.672, 19.054], [7.386, 8.367, 22.098], [7.386, 4.485, 23.572], [5.635, 5.78, 23.203], [0.386, 3.113, 22.1], [3.886, 4.484, 23.575], [0.521, 3.308, 19.894], [5.116, 8.325, 15.778], [0.341, 5.282, 16.535], [4.655, 10.263, 15.804], [9.114, 6.444, 16.82], [5.292, 5.891, 15.82], [2.23, 10.073, 17.95], [0.385, 4.483, 23.572], [9.136, 7.248, 21.806], [0.704, 6.44, 14.48], [7.388, 6.927, 23.625], [7.467, 8.491, 19.936], [7.386, 3.117, 22.098], [2.135, 7.246, 21.812], [10.014, 8.615, 14.755], [3.884, 8.365, 22.102], [7.179, 5.716, 16.716], [7.385, 9.735, 23.573], [0.384, 9.732, 23.569], [7.331, 3.175, 19.951], [2.135, 1.996, 21.811], [9.598, 0.858, 19.365], [3.662, 8.559, 19.903], [3.883, 6.926, 23.63], [5.539, 4.134, 19.423], [9.136, 1.999, 21.811], [9.112, 9.481, 17.506], [3.722, 2.968, 19.888], [2.232, 4.453, 19.611], [3.884, 3.116, 22.1], [8.566, 2.746, 15.682], [7.036, 9.364, 15.061], [2.14, 8.108, 18.402], [2.135, 5.776, 23.204], [5.634, 4.531, 21.617], [3.884, 1.676, 23.626], [3.886, 9.734, 23.576], [5.654, 1.498, 16.874], [7.384, 1.677, 23.624], [9.133, 9.776, 21.615], [9.738, 3.717, 17.376], [4.104, 4.15, 15.845], [9.136, 4.526, 21.614], [0.385, 1.674, 23.63], [7.704, 6.753, 14.735], [8.449, 8.395, 16.1], [6.656, 7.787, 17.086], [9.135, 5.779, 23.198], [6.683, 9.584, 11.967], [0.386, 8.362, 22.098], [2.137, 4.525, 21.619], [2.242, 4.687, 15.801], [1.408, 5.692, 18.322], [1.032, 4.535, 13.322], [10.392, 4.062, 9.946], [3.136, 8.254, 12.44], [4.87, 4.026, 13.956], [5.56, 7.579, 19.122], [7.798, 2.025, 17.442], [3.448, 0.339, 19.68], [9.299, 7.023, 13.276], [6.978, 0.364, 13.653], [6.032, 5.977, 13.643], [5.155, 0.558, 18.522], [4.772, 7.653, 13.882], [1.082, 7.63, 16.677], [0.478, 8.447, 19.78], [1.075, 1.258, 14.314], [4.031, 5.538, 19.46], [2.531, 0.371, 15.764], [10.168, 4.013, 14.902]]}, "structure_after_r2SCAN": {"cell_angstrom": [10.5, 10.5, 29.0], "elements": "O O O O Si O O Si O Si O Si O O O O O Si Si O O Si Si Si O Si O O O Si O O O Si Si O O O Si O Si O O Si O Si O O Si O O O O O Si O O O O O O Si O Si Si O O O Si O O Si O O Hf O O O O O Hf O Hf Hf O O O Hf Hf O Hf Hf O O Hf Hf O O O O O O O O O Hf O O Hf Hf O O O O O O O Hf O O O Hf Hf Hf O Hf Hf O O O Hf O O O Hf O O O Hf O Hf O Hf O O O Lu O Dy O Dy O Dy Lu Lu Lu O O O O O O Dy O", "tags": "11101010110011101010101001111111010100000111000000000001100111001111000111221212221211212222211111112212122121221211212111211122221221122111212211111111111111111111", "positions_angstrom": [[2.704, 5.997, 11.784], [7.495, 8.286, 9.663], [10.259, 2.76, 12.091], [5.884, 2.443, 5.642], [10.248, 1.423, 13.13], [0.564, 1.267, 5.557], [3.612, 10.217, 11.528], [8.22, 1.629, 8.442], [8.811, 6.077, 9.524], [3.751, 5.506, 10.664], [4.979, 0.571, 7.407], [3.121, 4.092, 7.824], [7.223, 6.875, 11.946], [0.271, 9.188, 9.815], [2.192, 9.037, 14.364], [8.508, 2.124, 5.402], [8.968, 8.608, 11.703], [9.2, 8.319, 6.019], [1.247, 8.088, 9.121], [8.0, 7.351, 5.413], [5.55, 0.926, 9.959], [5.835, 0.018, 8.66], [7.373, 8.348, 11.282], [1.862, 1.843, 8.919], [3.276, 1.653, 5.773], [4.23, 7.877, 9.159], [8.584, 2.081, 9.972], [3.243, 4.916, 9.238], [0.82, 6.571, 9.486], [0.898, 8.178, 14.814], [0.613, 1.626, 9.867], [0.886, 8.252, 12.169], [7.012, 6.582, 7.69], [10.207, 5.618, 10.18], [3.934, 6.487, 6.311], [2.758, 8.321, 9.726], [9.583, 1.3, 7.638], [5.411, 6.386, 5.617], [4.66, 1.943, 6.591], [0.157, 7.94, 5.37], [6.974, 6.236, 6.089], [8.739, 1.491, 13.761], [3.151, 1.838, 9.919], [10.043, 2.643, 10.47], [1.915, 0.639, 7.827], [9.534, 1.0, 6.035], [1.792, 3.168, 7.956], [2.84, 7.321, 5.452], [8.152, 7.243, 8.65], [7.395, 0.229, 8.254], [2.162, 9.77, 5.566], [4.149, 7.168, 7.753], [7.429, 4.682, 5.77], [3.195, 5.057, 6.536], [1.643, 8.293, 5.949], [4.834, 1.933, 12.156], [4.686, 6.848, 10.335], [9.048, 9.944, 5.768], [7.467, 2.858, 7.684], [10.202, 5.638, 11.789], [4.776, 4.445, 11.376], [4.204, 1.023, 10.874], [4.41, 3.12, 7.681], [1.981, 0.748, 6.182], [4.147, 3.391, 12.493], [10.357, 0.24, 12.025], [5.231, 9.08, 8.972], [2.58, 3.256, 12.538], [7.337, 3.072, 6.076], [9.196, 7.953, 7.622], [1.437, 8.235, 7.546], [-0.062, 9.267, 11.415], [6.494, 2.085, 14.807], [3.822, 8.163, 17.024], [1.995, 0.757, 22.81], [0.243, 7.156, 23.234], [5.351, 3.709, 17.182], [1.999, 10.004, 21.226], [3.636, 2.35, 16.023], [5.496, 10.011, 21.222], [8.994, 0.759, 22.808], [5.496, 7.484, 21.423], [9.107, 9.671, 19.092], [5.495, 0.761, 22.807], [6.53, 5.915, 18.402], [7.265, 4.546, 15.02], [5.495, 2.234, 21.417], [8.942, 2.899, 18.706], [7.247, 8.598, 21.706], [7.246, 4.716, 23.179], [5.495, 6.011, 22.811], [0.247, 3.344, 21.708], [3.747, 4.715, 23.183], [0.373, 3.532, 19.496], [5.027, 8.554, 15.459], [0.177, 5.522, 16.256], [4.543, 10.505, 15.328], [9.021, 6.71, 16.517], [5.159, 6.044, 15.648], [2.155, 10.33, 17.713], [0.246, 4.714, 23.18], [8.996, 7.479, 21.414], [0.675, 6.613, 14.312], [7.249, 7.158, 23.233], [7.346, 8.744, 19.56], [7.246, 3.348, 21.706], [1.996, 7.477, 21.42], [9.895, 8.754, 14.434], [3.744, 8.596, 21.71], [7.093, 5.943, 16.456], [7.246, 9.966, 23.181], [0.244, 9.963, 23.177], [7.178, 3.388, 19.574], [1.996, 2.227, 21.419], [9.457, 1.095, 18.99], [3.55, 8.779, 19.565], [3.744, 7.157, 23.238], [5.417, 4.409, 19.08], [8.997, 2.23, 21.419], [9.019, 9.75, 17.146], [3.609, 3.171, 19.505], [2.093, 4.636, 19.224], [3.745, 3.347, 21.708], [8.385, 2.998, 15.32], [6.89, 9.646, 14.812], [2.03, 8.342, 18.118], [1.995, 6.007, 22.812], [5.495, 4.762, 21.224], [3.745, 1.907, 23.234], [3.747, 9.965, 23.183], [5.587, 1.667, 16.566], [7.245, 1.908, 23.232], [8.993, 10.007, 21.223], [9.489, 4.01, 17.034], [3.971, 4.335, 15.702], [8.997, 4.756, 21.222], [0.246, 1.905, 23.238], [7.526, 7.014, 14.53], [8.32, 8.662, 15.77], [6.555, 8.004, 16.78], [8.995, 6.01, 22.806], [6.544, 9.568, 11.829], [0.247, 8.593, 21.705], [1.998, 4.756, 21.227], [2.078, 4.767, 15.49], [1.266, 5.928, 17.981], [1.122, 4.62, 13.221], [10.382, 4.065, 9.793], [3.058, 8.295, 12.294], [4.701, 4.104, 13.847], [5.459, 7.884, 18.758], [7.683, 2.215, 17.074], [3.442, 0.558, 19.345], [9.229, 6.972, 13.152], [6.671, 0.592, 13.355], [5.952, 6.001, 13.488], [5.136, 0.551, 18.123], [4.685, 7.717, 13.652], [0.973, 7.985, 16.415], [0.342, 8.668, 19.423], [0.852, 1.433, 14.269], [3.858, 5.75, 19.008], [2.424, 0.55, 15.579], [9.971, 4.294, 14.575]]}, "notes_on_the_results": {"known_limit": "Where our DFT code holds a lanthanide's 4f shell in the core, it uses pslibrary's PAW files with an added f projector. That projector was set by agreement with VASP, so a repeat in VASP isn't wholly independent. "}, "run_times": ["melt and quench of 2 cells with the learned potential PET-MAD, 64 runs (164 atoms): 3,044 to 5,144 s each on 4 vCPUs (AMD EPYC).", "r²SCAN relaxation in our DFT code, 128 runs (164 atoms): 127 to 1,263 s each on 16 vCPUs (AMD EPYC, Intel Xeon).", "HSE06 single point in our DFT code, 4 runs (164 atoms): 567 to 900 s each on 16 vCPUs (AMD EPYC)."]}